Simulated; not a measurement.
{"formula": "Rh7Sb", "space_group": "Fm-3m", "property": "electric field gradients and quadrupole couplings", "method": {"name": "r²SCAN", "program": "dft", "known_error": "In our tests on 74 crystals, 83 quadrupole couplings of various elements lay typically 10% from the measured ones, and within 25% four times in five, though small ones can be far off."}, "notes": ["The gradients are for atoms at rest. Vzz is the tensor's principal value of largest size. A site's number counts its element's sites in the structure's order.", "Spin–orbit coupling is left out, which can move the gradients at and beside Sb. In our tests it moved some heavy elements' by next to nothing, and Bi's in Bi₂Se₃ by over half."], "structure": {"cell": {"a": 7.724}, "sites": [["Rh", "4a", 0, 0, 0], ["Rh", "24d", 0, 0.25, 0.25], ["Sb", "4b", 0.5, 0.5, 0.5]], "relaxed_in": "r²SCAN", "starting_structure": "a calculated one from the Alexandria database"}, "values": {"sites": {"Rh1": {"Vzz_1e21_V_per_m2": 0.0}, "Rh2": {"Vzz_1e21_V_per_m2": 3.44, "asymmetry": 0.21, "Vzz_axis": "along ⟨110⟩ (towards a neighbouring Rh)"}, "Sb": {"Vzz_1e21_V_per_m2": 0.0}}}, "ground_state": {"method": "r²SCAN", "program": "dft", "energy_above_hull_meV_per_atom": 18, "magnetic_order": "none"}, "notes_on_the_results": {"notes": ["By Löwdin's projections, Rh2's d orbitals hold 8.27 electrons, and dxy + dx²−y² − (dxz + dyz)/2 − dz² is +0.09, with z along the axis of Vzz. These counts move charge from anions to cations, so they compare only between sites with like neighbours, and to about 0.03 electron. A positive imbalance makes Vzz more positive, but uneven p orbitals, which aren't counted, often outweigh it."]}, "run_times": {"this_property": ["r²SCAN single point with electric field gradients, 2 runs (8 atoms): 13 s (12×12×12 k-mesh) and 17 s (15×15×15 k-mesh) on 4 vCPUs (AMD EPYC).", "r²SCAN single point (8 atoms, 9×9×9 k-mesh): 10 s on 4 vCPUs (AMD EPYC).", "Together these used 2.7 vCPU-minutes."]}}